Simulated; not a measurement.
{"material": "amorphous SiO₂/largely crystalline HfO₂ with an oxide layer of 75% Be and 25% Tb", "family": "dipole layers between amorphous silica and largely crystalline hafnia", "design": {"dopant": "Be", "codopant": "Tb", "share": 25}, "added_cations_1e14_per_cm2": {"Be": 5.44, "Tb": 1.81}, "method": "Learned potentials made this structure. NEP89 quenched the two films, and PET-MAD relaxed them, and then, with every mass set to 25 u, melted the middle of the stack at 5000 K, held it at 3200 K for 4.5 ps, cooled it to 1400 K in 9 ps and then to 100 K, and relaxed it. r²SCAN in our DFT code at 500 eV (PAW, Γ point, dipole correction) then relaxed it for up to 12 steps, towards 0.12 eV/Å. Atoms tagged 0 stayed where the potentials put them, and those tagged 2 moved as one body. The undoped stacks' and crystalline oxides' values were calculated beforehand in our DFT code, with the same PAW files. A threshold shift is the vacuum step of a blank, which is the same stack with a layer of HfO₂, less this stack's. The learned potential is poor for open 4f shells, so it melted Y in place of Tb, and only the DFT relaxation tells the two apart. There Tb is trivalent, with its 4f electrons held in the core, so their levels are left out of the gap.", "check_against_measurements": "This method missed its check: for six elements, differences between mean shifts were 0.32 V off, where 0.25 was allowed and predicting no change gives 0.44. That supports a large change's direction, and not its size. The other quantities are unchecked. No measured shift was compared for Be. No measured shift was compared for Tb.", "limits": "There is no silicon channel, gate metal or fixed charge, and the layer was put at the interface by hand. The potentials have no explicit long-range electrostatics. PET-MAD's energies favour large dipoles more than r²SCAN's do, so it probably exaggerates differences between layers. The slab's free faces can set its gap. The melt's height is fixed by an assumed volume for each oxide, which the added thickness mostly repeats.", "note": "This is one small glass. Its step scatters from glass to glass by 0.6 to 1.2 V, depending on the layer, so only the mean of many is a prediction. A state's shares are as our DFT code divides it among the atoms, and another division would give other shares.", "caution": "Some of these results are doubtful; see the notes after them.", "zero_of_the_shifts": "The blank only adds HfO₂ to HfO₂, which should shift nothing, yet its vacuum step lies 0.26 ± 0.05 V from that of the stack with no layer, for an unknown cause. So the zero of these shifts is unsure by about that much, and those from the blank were mostly more negative than the measured ones. This layer's mean shift is negative from the blank and positive from the stack with no layer, so the calculation doesn't show which way it moves a threshold.", "threshold_shift_of_all_cells_V": {"mean": -0.131, "standard_error": 0.073, "cells": 128, "mean_from_the_stack_with_no_layer": 0.133}, "r2SCAN": {"vacuum_step_hafnia_less_silica_eV": -1.65, "slab_gap_eV": 4.344, "highest_filled_state_shares": {"Si": 0.04, "O": 0.93, "Hf": 0.01, "Be": 0.0, "Tb": 0.01}, "lowest_empty_state_shares": {"Si": 0.0, "O": 0.38, "Hf": 0.62, "Be": 0.0, "Tb": 0.0}, "threshold_shift_V": -0.145, "largest_force_left_eV_per_angstrom": 0.092, "dopants": {"Be": {"effective_coordination_number": 3.05, "oxygen_bond_angstrom": 1.575, "share_of_its_oxygens_on_Si": 0.36, "share_of_its_oxygens_on_Hf": 0.57}, "Tb": {"effective_coordination_number": 6.51, "oxygen_bond_angstrom": 2.385, "share_of_its_oxygens_on_Si": 0.5, "share_of_its_oxygens_on_Hf": 0.71}}, "Si_O_Si_bridges": 42, "oxygens_on_one_Si": 12, "O_O_bonds": 0}, "structure_from_the_learned_potentials": {"cell_angstrom": [10.5, 10.5, 28.0], "elements": "Si O O Si O O Si O O O O O O O O O O O Si Si O Si O O O O Si Si O O Si O O Si Si O Si O Si Si O O O O Si Si O O O O O O O Si Si O O O Si Si Si O O Si O O O Si O O O Si O O O O Hf O O O O Hf O O O O Hf O O O O O O Hf O Hf O O Hf O O O O Hf Hf Hf Hf Hf O Hf Hf Hf Hf O Hf Hf Hf O Hf O O O O Hf O Hf O O O O O O O O O O Hf O O Hf O Hf O O Be Be Tb O O O Tb O O Be O O Be Be O Be O", "tags": "00100110100011011001000010011011101100100111100001101101110010010111010111121121111211222212122221221222112121112122112211122111221212221122211211111111111111111", "positions_angstrom": [[9.808, 4.388, 6.077], [6.827, 3.411, 7.871], [9.883, 6.283, 15.053], [0.954, 9.727, 6.525], [6.502, 7.398, 5.529], [4.807, 6.646, 10.008], [2.995, 4.497, 9.254], [2.878, 5.903, 8.433], [8.498, 7.976, 9.789], [0.759, 0.532, 5.539], [5.803, 4.938, 6.081], [9.678, 7.114, 7.533], [5.532, 5.627, 12.265], [9.126, 8.923, 14.281], [9.866, 4.404, 7.692], [3.383, 8.557, 9.209], [6.585, 9.778, 10.099], [4.779, 7.23, 7.366], [6.358, 0.833, 6.513], [8.173, 9.481, 10.348], [8.28, 4.0, 5.683], [10.03, 7.358, 5.969], [0.396, 3.266, 5.585], [7.738, 0.859, 7.411], [6.291, 3.983, 10.424], [0.888, 8.255, 5.844], [6.811, 3.658, 6.275], [0.44, 6.18, 13.803], [0.961, 7.742, 13.409], [4.859, 0.7, 7.229], [0.06, 4.398, 9.132], [3.31, 7.032, 12.285], [8.013, 5.715, 11.218], [3.263, 0.778, 7.663], [5.784, 3.192, 9.126], [3.244, 4.8, 10.826], [3.914, 7.117, 8.709], [10.159, 9.804, 7.547], [5.812, 0.522, 10.784], [6.037, 6.415, 6.724], [4.265, 3.652, 8.69], [3.787, 4.12, 13.383], [5.659, 1.664, 9.658], [1.558, 3.786, 9.057], [4.173, 6.024, 11.387], [0.844, 1.93, 6.39], [7.196, 6.24, 7.883], [6.655, 10.052, 5.532], [10.175, 5.834, 5.403], [1.732, 2.294, 14.093], [10.227, 5.597, 12.49], [2.39, 1.992, 6.953], [2.036, 9.254, 11.337], [2.512, 3.726, 14.233], [7.415, 8.677, 5.926], [8.48, 9.543, 11.913], [10.453, 5.91, 9.839], [3.017, 0.621, 9.291], [9.21, 0.554, 8.058], [8.287, 7.394, 8.301], [7.748, 3.187, 14.361], [6.299, 2.237, 5.668], [8.869, 8.301, 5.282], [3.087, 9.774, 10.243], [10.222, 1.77, 7.589], [9.693, 3.766, 10.403], [6.46, 0.995, 12.156], [6.815, 4.755, 11.719], [7.6, 8.695, 7.568], [8.995, 0.199, 9.615], [2.43, 9.941, 7.193], [9.561, 5.292, 11.078], [9.183, 3.592, 15.087], [5.631, 9.281, 13.352], [6.482, 5.398, 19.061], [6.376, 9.06, 22.707], [6.558, 4.214, 17.35], [0.339, 8.484, 18.408], [2.878, 9.062, 22.709], [3.346, 2.54, 18.406], [8.397, 8.394, 17.222], [8.239, 7.501, 15.392], [1.106, 5.559, 17.013], [4.623, 6.657, 20.705], [4.932, 5.467, 16.971], [4.462, 0.063, 16.777], [4.621, 2.659, 22.281], [9.875, 6.621, 22.666], [1.125, 9.382, 20.896], [2.875, 3.808, 22.718], [6.584, 6.927, 14.535], [6.372, 1.366, 22.652], [8.498, 0.608, 16.802], [2.875, 10.497, 21.175], [1.117, 1.411, 20.696], [6.377, 10.497, 21.179], [4.621, 1.406, 20.695], [2.974, 7.832, 17.766], [9.876, 0.001, 21.182], [9.876, 9.064, 22.714], [9.824, 5.776, 18.864], [4.626, 9.38, 20.89], [8.125, 1.41, 20.7], [4.627, 7.913, 22.285], [9.785, 4.647, 16.802], [8.022, 1.475, 18.541], [1.122, 2.659, 22.286], [2.346, 3.882, 17.502], [6.37, 3.808, 22.709], [1.224, 6.784, 18.581], [7.89, 6.99, 18.625], [7.437, 10.238, 13.463], [8.128, 7.913, 22.286], [6.131, 7.9, 18.534], [6.373, 5.248, 21.185], [2.874, 5.248, 21.191], [4.555, 6.764, 18.472], [6.548, 3.79, 15.316], [1.126, 7.915, 22.291], [9.873, 1.369, 22.656], [3.215, 10.32, 13.991], [2.911, 10.436, 19.1], [0.579, 3.004, 16.998], [9.875, 5.251, 21.192], [8.128, 6.659, 20.704], [1.032, 10.279, 18.425], [9.798, 0.492, 19.089], [6.482, 0.21, 19.071], [8.126, 4.133, 20.899], [8.129, 9.382, 20.893], [2.851, 5.413, 19.019], [2.875, 6.62, 22.662], [6.1, 2.446, 18.041], [2.871, 1.366, 22.647], [1.124, 4.135, 20.904], [6.378, 6.618, 22.656], [3.237, 9.411, 15.933], [0.557, 0.06, 13.851], [4.62, 4.13, 20.894], [8.123, 2.662, 22.286], [9.872, 3.81, 22.718], [4.62, 1.041, 18.511], [8.464, 3.397, 17.838], [1.121, 6.662, 20.708], [2.124, 8.013, 12.262], [1.932, 0.735, 13.791], [10.218, 1.455, 15.389], [1.514, 5.055, 14.206], [6.929, 9.326, 15.413], [4.299, 7.889, 15.237], [4.805, 5.593, 14.671], [1.411, 10.43, 16.497], [7.983, 5.833, 16.876], [0.04, 9.127, 13.719], [7.434, 3.844, 12.908], [8.049, 1.568, 14.246], [5.732, 8.353, 14.662], [7.801, 9.744, 16.633], [3.161, 3.849, 15.749], [4.34, 9.975, 12.946], [4.328, 10.333, 11.28]]}, "structure_after_r2SCAN": {"cell_angstrom": [10.5, 10.5, 28.0], "elements": "Si O O Si O O Si O O O O O O O O O O O Si Si O Si O O O O Si Si O O Si O O Si Si O Si O Si Si O O O O Si Si O O O O O O O Si Si O O O Si Si Si O O Si O O O Si O O O Si O O O O Hf O O O O Hf O O O O Hf O O O O O O Hf O Hf O O Hf O O O O Hf Hf Hf Hf Hf O Hf Hf Hf Hf O Hf Hf Hf O Hf O O O O Hf O Hf O O O O O O O O O O Hf O O Hf O Hf O O Be Be Tb O O O Tb O O Be O O Be Be O Be O", "tags": "00100110100011011001000010011011101100100111100001101101110010010111010111121121111211222212122221221222112121112122112211122111221212221122211211111111111111111", "positions_angstrom": [[9.808, 4.388, 6.077], [6.827, 3.411, 7.871], [10.042, 6.342, 15.004], [0.954, 9.727, 6.525], [6.502, 7.398, 5.529], [4.829, 6.636, 9.983], [3.004, 4.502, 9.254], [2.878, 5.903, 8.433], [8.534, 7.986, 9.778], [0.759, 0.532, 5.539], [5.803, 4.938, 6.081], [9.678, 7.114, 7.533], [5.635, 5.68, 12.216], [9.289, 9.013, 14.246], [9.866, 4.404, 7.692], [3.425, 8.572, 9.205], [6.63, 9.782, 10.094], [4.779, 7.23, 7.366], [6.358, 0.833, 6.513], [8.214, 9.487, 10.34], [8.28, 4.0, 5.683], [10.03, 7.358, 5.969], [0.396, 3.266, 5.585], [7.738, 0.859, 7.411], [6.32, 3.992, 10.408], [0.888, 8.255, 5.844], [6.811, 3.658, 6.275], [0.563, 6.226, 13.731], [1.082, 7.782, 13.374], [4.859, 0.7, 7.229], [0.094, 4.397, 9.116], [3.411, 7.05, 12.293], [8.076, 5.751, 11.135], [3.263, 0.778, 7.663], [5.789, 3.199, 9.123], [3.261, 4.823, 10.821], [3.914, 7.117, 8.709], [10.159, 9.804, 7.547], [5.874, 0.54, 10.773], [6.037, 6.415, 6.724], [4.265, 3.652, 8.69], [3.938, 4.162, 13.268], [5.686, 1.669, 9.642], [1.582, 3.769, 9.044], [4.232, 6.019, 11.381], [0.844, 1.93, 6.39], [7.196, 6.24, 7.883], [6.655, 10.052, 5.532], [10.175, 5.834, 5.403], [1.926, 2.336, 14.07], [10.275, 5.672, 12.449], [2.39, 1.992, 6.953], [2.11, 9.272, 11.34], [2.674, 3.784, 14.138], [7.415, 8.677, 5.926], [8.555, 9.558, 11.895], [10.528, 5.919, 9.8], [3.04, 0.634, 9.292], [9.21, 0.554, 8.058], [8.287, 7.394, 8.301], [7.909, 3.266, 14.303], [6.299, 2.237, 5.668], [8.869, 8.301, 5.282], [3.147, 9.792, 10.242], [10.222, 1.77, 7.589], [9.742, 3.788, 10.404], [6.547, 1.033, 12.126], [6.894, 4.79, 11.664], [7.6, 8.695, 7.568], [9.017, 0.218, 9.616], [2.43, 9.941, 7.193], [9.627, 5.327, 11.04], [9.354, 3.679, 15.0], [5.773, 9.32, 13.309], [6.687, 5.553, 18.99], [6.592, 9.253, 22.631], [6.762, 4.348, 17.289], [0.562, 8.639, 18.348], [3.094, 9.256, 22.633], [3.582, 2.692, 18.257], [8.625, 8.508, 17.149], [8.402, 7.585, 15.33], [1.301, 5.712, 16.93], [4.839, 6.85, 20.628], [5.106, 5.555, 16.919], [4.695, 0.174, 16.703], [4.837, 2.853, 22.205], [10.09, 6.814, 22.59], [1.341, 9.575, 20.82], [3.091, 4.001, 22.642], [6.757, 7.001, 14.47], [6.588, 1.56, 22.576], [8.674, 0.707, 16.731], [3.091, 10.69, 21.099], [1.333, 1.605, 20.62], [6.593, 10.691, 21.103], [4.837, 1.6, 20.619], [3.188, 7.99, 17.691], [10.092, 0.194, 21.106], [10.092, 9.258, 22.637], [10.036, 5.93, 18.802], [4.842, 9.573, 20.814], [8.341, 1.604, 20.623], [4.842, 8.107, 22.209], [9.996, 4.759, 16.699], [8.232, 1.614, 18.461], [1.338, 2.852, 22.21], [2.563, 4.047, 17.402], [6.586, 4.001, 22.632], [1.423, 6.93, 18.505], [8.113, 7.126, 18.546], [7.56, 10.308, 13.437], [8.344, 8.107, 22.21], [6.345, 8.03, 18.418], [6.589, 5.441, 21.108], [3.09, 5.442, 21.115], [4.777, 6.899, 18.391], [6.726, 3.881, 15.268], [1.342, 8.109, 22.214], [10.089, 1.562, 22.58], [3.368, 10.345, 13.968], [3.129, 10.609, 19.027], [0.807, 3.145, 16.899], [10.091, 5.444, 21.116], [8.344, 6.853, 20.627], [1.247, 10.436, 18.368], [10.014, 0.66, 19.009], [6.698, 0.354, 18.999], [8.342, 4.327, 20.822], [8.345, 9.576, 20.817], [3.058, 5.579, 18.945], [3.091, 6.814, 22.586], [6.319, 2.589, 17.994], [3.087, 1.559, 22.57], [1.34, 4.328, 20.828], [6.594, 6.811, 22.58], [3.443, 9.486, 15.941], [0.724, 0.121, 13.796], [4.836, 4.324, 20.817], [8.339, 2.855, 22.209], [10.088, 4.004, 22.642], [4.84, 1.179, 18.42], [8.676, 3.523, 17.749], [1.337, 6.855, 20.632], [2.238, 8.044, 12.262], [2.109, 0.77, 13.769], [10.399, 1.53, 15.329], [1.629, 5.08, 14.086], [7.084, 9.394, 15.376], [4.479, 7.954, 15.211], [4.954, 5.667, 14.606], [1.627, 10.548, 16.446], [8.183, 5.948, 16.811], [0.197, 9.194, 13.672], [7.559, 3.9, 12.844], [8.192, 1.649, 14.185], [5.896, 8.41, 14.615], [7.982, 9.836, 16.575], [3.348, 4.014, 15.636], [4.47, 9.994, 12.925], [4.4, 10.345, 11.267]]}, "notes_on_the_results": {"known_limit": "Where our DFT code holds a lanthanide's 4f shell in the core, it uses pslibrary's PAW files with an added f projector. That projector was set by agreement with VASP, so a repeat in VASP isn't wholly independent. "}, "run_times": ["melt and quench of 2 cells with the learned potential PET-MAD, 64 runs (161 atoms): 2,638 to 6,477 s each on 4 vCPUs (AMD EPYC, Intel Xeon).", "r²SCAN relaxation in our DFT code, 128 runs (161 atoms): 132 to 972 s each on 16 vCPUs (AMD EPYC, Intel Xeon).", "HSE06 single point in our DFT code, 4 runs (161 atoms): 801 to 875 s each on 16 vCPUs (AMD EPYC, Intel Xeon)."]}